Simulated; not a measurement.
{"material": "amorphous Al₀.₅Si₀.₅O₁.₀₇N₀.₄₆ on Ga₂AsP", "family": "amorphous insulators on silicon, germanium and other cubic channels", "design": {"channel": "Ga2AsP", "host": "Si", "guest": "Al", "share": 0.5, "nitrogen": 0.3}, "what": "one cell of amorphous Al₀.₅Si₀.₅O₁.₀₇N₀.₄₆", "formula": "Al25N23O53Si25", "method": "Quenched from the melt with the learned potential PET-MAD, which also gave the vibrations, and relaxed with its cell in r²SCAN (our DFT code). The gap with vibrations is from one snapshot, so its difference from the gap at rest is noisy. A gap is at Γ. It passes over one filled level for every 20 anions, and up to as many empty ones that are spread over fewer than ten atoms. The optical permittivity is from r²SCAN in VASP.", "check_against_measurements": {"summary": "This method failed its check, against internal photoemission from one group on 12 channels and photoemission from seven groups on silicon. Between channels, a change in the insulator's conduction edge over the channel's valence edge was 0.68 eV off (root mean square), where 0.5 was allowed and predicting no change gives 0.70. A change of insulator was 0.69 eV off for electrons, against 0.64, and 0.87 for holes, against 0.92. Without silica, both were about twice as far off as predicting no change. Against internal photoemission, the conduction edges of insulators other than silica lay 0.5 eV too low on silicon, on average, and 0.5 eV too high on germanium. Barriers for holes were 0.7 eV too high on average, and Al₂O₃'s and HfO₂'s on silicon 0.9 to 2.3 eV too high. Nine of the alloy channels weren't compared, SiGe among them. The channel's gap, which the barrier for electrons subtracts, is unchecked, as are the density, the permittivity and the bonds.", "properties": {}}, "caveats": ["By our own rule, a cell is partly crystallised if its cations' strongest Bragg peak is over half a perfect crystal's. Glassy ones have 0.15 to 0.4 of it, and some lie between.", "The hybrid's gaps of these glasses can miss those of real films by about 2 eV either way. Silica's is 9.9 eV against a measured 8.9 (Afanas'ev and Stesmans, 2000)."], "quench_ps": 13.8, "partly_crystallised": false, "density_g_cm3": 2.561, "optical_permittivity_zz": 2.729, "gap_ev": {"r2scan": 3.585, "hse06": 4.54, "dielectric_dependent_pbe0": 6.337, "dielectric_dependent_pbe0_with_vibrations": 6.166}, "cations": {"Al": {"anions_around": 4.2, "median_bond_angstrom": 1.841}, "Si": {"anions_around": 3.96, "median_bond_angstrom": 1.665}}, "largest_force_left_ev_angstrom": 0.033, "structure_from_learned_potential": {"lattice_angstrom": [[11.857, 0.0, 0.0], [0.0, 11.857, 0.0], [0.0, 0.0, 11.857]], "sites_fractional": [["Al", 0.7646, 0.4869, 0.4148], ["Si", 0.279, 0.8647, 0.3786], ["Si", 0.5197, 0.1196, 0.3722], ["O", 0.7615, 0.9452, 0.7886], ["O", 0.0519, 0.6598, 0.0167], ["O", 0.1754, 0.7235, 0.7244], ["Al", 0.26, 0.6061, 0.7239], ["O", 0.4971, 0.4119, 0.633], ["N", 0.9, 0.7382, 0.8585], ["O", 0.8352, 0.0187, 0.0025], ["Si", 0.1364, 0.6806, 0.1237], ["Si", 0.7363, 0.0289, 0.9119], ["O", 0.9253, 0.4715, 0.3551], ["N", 0.6854, 0.3561, 0.4447], ["Si", 0.0638, 0.9955, 0.6177], ["Si", 0.881, 0.6456, 0.7536], ["Al", 0.3398, 0.5393, 0.3456], ["O", 0.3791, 0.6087, 0.6305], ["Si", 0.2931, 0.2997, 0.9913], ["O", 0.3774, 0.2815, 0.0991], ["Si", 0.4745, 0.5374, 0.5721], ["Si", 0.9267, 0.717, 0.0042], ["N", 0.8253, 0.7262, 0.6429], ["Al", 0.5911, 0.4755, 0.7384], ["N", 0.6088, 0.9552, 0.9277], ["N", 0.3239, 0.9802, 0.0307], ["O", 0.0816, 0.0322, 0.0401], ["O", 0.2496, 0.2261, 0.4031], ["Si", 0.9588, 0.0581, 0.3854], ["N", 0.8621, 0.2748, 0.6277], ["N", 0.0578, 0.1489, 0.3456], ["Si", 0.5194, 0.8736, 0.4604], ["N", 0.0119, 0.9121, 0.7269], ["O", 0.8436, 0.1208, 0.423], ["O", 0.5192, 0.9661, 0.1453], ["Si", 0.9893, 0.4334, 0.8404], ["O", 0.38, 0.3531, 0.8953], ["N", 0.6512, 0.1753, 0.6083], ["N", 0.4004, 0.7757, 0.0151], ["O", 0.3397, 0.4164, 0.268], ["O", 0.4727, 0.5087, 0.4375], ["Al", 0.1894, 0.5283, 0.9602], ["Si", 0.9766, 0.4847, 0.4861], ["O", 0.3293, 0.882, 0.2587], ["O", 0.7137, 0.4489, 0.0526], ["Si", 0.2735, 0.8457, 0.0038], ["Al", 0.593, 0.3133, 0.5684], ["Al", 0.1061, 0.2891, 0.3777], ["N", 0.0713, 0.375, 0.5155], ["Al", 0.3982, 0.6549, 0.1184], ["Al", 0.6612, 0.7211, 0.64], ["Si", 0.8238, 0.4157, 0.6598], ["O", 0.0315, 0.3238, 0.7753], ["O", 0.9358, 0.9755, 0.263], ["O", 0.596, 0.8063, 0.5443], ["O", 0.924, 0.4541, 0.1483], ["O", 0.3666, 0.6528, 0.2627], ["O", 0.5295, 0.5228, 0.8551], ["Al", 0.375, 0.002, 0.187], ["O", 0.2328, 0.1803, 0.9674], ["O", 0.3091, 0.5592, 0.8658], ["Al", 0.5284, 0.0807, 0.6142], ["Al", 0.8562, 0.6857, 0.4788], ["O", 0.6305, 0.0896, 0.3016], ["O", 0.5918, 0.6453, 0.177], ["O", 0.5404, 0.9713, 0.7079], ["Al", 0.2037, 0.104, 0.3267], ["Al", 0.6003, 0.5076, 0.1229], ["N", 0.5559, 0.3941, 0.2175], ["Al", 0.9547, 0.9747, 0.0779], ["Al", 0.8775, 0.8544, 0.7545], ["N", 0.7404, 0.848, 0.2444], ["O", 0.9309, 0.7726, 0.3565], ["O", 0.2392, 0.0916, 0.1842], ["O", 0.7319, 0.1517, 0.8545], ["Si", 0.0152, 0.4844, 0.2419], ["O", 0.1993, 0.3933, 0.013], ["Si", 0.1501, 0.8536, 0.7541], ["O", 0.1818, 0.8087, 0.1061], ["Al", 0.0171, 0.2651, 0.6427], ["Al", 0.0675, 0.7001, 0.3686], ["N", 0.4871, 0.2508, 0.4404], ["Si", 0.843, 0.4793, 0.0418], ["Si", 0.2048, 0.4412, 0.5485], ["O", 0.4073, 0.088, 0.307], ["O", 0.2318, 0.9911, 0.4213], ["Al", 0.7392, 0.225, 0.7299], ["O", 0.3023, 0.3455, 0.5633], ["Al", 0.6282, 0.9499, 0.245], ["Al", 0.5489, 0.3772, 0.3634], ["O", 0.0074, 0.6222, 0.4842], ["Al", 0.6581, 0.7207, 0.2859], ["N", 0.8483, 0.4947, 0.5448], ["Al", 0.773, 0.2181, 0.5019], ["O", 0.1996, 0.8611, 0.8853], ["O", 0.2323, 0.525, 0.4454], ["N", 0.3786, 0.1222, 0.5853], ["O", 0.1813, 0.4994, 0.6649], ["Si", 0.2108, 0.0724, 0.048], ["O", 0.8392, 0.6167, 0.0317], ["O", 0.552, 0.8392, 0.3338], ["Si", 0.4182, 0.4844, 0.9193], ["O", 0.0676, 0.1319, 0.6262], ["O", 0.998, 0.9741, 0.4931], ["O", 0.6232, 0.771, 0.7719], ["N", 0.1974, 0.9412, 0.6487], ["Si", 0.6183, 0.9031, 0.7944], ["N", 0.9294, 0.8227, 0.105], ["O", 0.5405, 0.0129, 0.4746], ["N", 0.0751, 0.6183, 0.239], ["Al", 0.3007, 0.9953, 0.5599], ["O", 0.2431, 0.6072, 0.0769], ["O", 0.5987, 0.5853, 0.6273], ["Al", 0.4844, 0.9102, 0.0124], ["O", 0.1018, 0.3867, 0.2704], ["O", 0.0838, 0.524, 0.8632], ["O", 0.9056, 0.4052, 0.9448], ["N", 0.4443, 0.5053, 0.0613], ["Si", 0.4236, 0.3934, 0.1642], ["O", 0.1844, 0.7751, 0.4022], ["Si", 0.8793, 0.8446, 0.2428], ["Si", 0.3506, 0.234, 0.5006], ["N", 0.8944, 0.5069, 0.753], ["O", 0.3807, 0.8663, 0.4838], ["N", 0.6985, 0.3772, 0.7161], ["N", 0.7336, 0.6356, 0.3941]]}, "structure_after_r2scan": {"lattice_angstrom": [[11.841, 0.153, -0.154], [0.153, 11.811, 0.162], [-0.154, 0.162, 11.812]], "sites_fractional": [["Al", 0.7592, 0.4874, 0.4145], ["Si", 0.2789, 0.8655, 0.3783], ["Si", 0.5177, 0.1215, 0.3709], ["O", 0.7614, 0.9411, 0.7933], ["O", 0.0602, 0.6548, 0.0185], ["O", 0.1666, 0.7207, 0.7227], ["Al", 0.2576, 0.6058, 0.7217], ["O", 0.4956, 0.4112, 0.637], ["N", 0.9083, 0.7363, 0.8555], ["O", 0.8309, 0.0178, 0.0088], ["Si", 0.1442, 0.6819, 0.1292], ["Si", 0.7327, 0.0252, 0.9148], ["O", 0.9284, 0.4739, 0.3533], ["N", 0.6822, 0.3571, 0.4476], ["Si", 0.0642, 0.9951, 0.6115], ["Si", 0.8874, 0.6431, 0.7535], ["Al", 0.3371, 0.5398, 0.3473], ["O", 0.3765, 0.6107, 0.6303], ["Si", 0.2878, 0.3065, 0.9941], ["O", 0.3752, 0.2834, 0.103], ["Si", 0.4731, 0.5387, 0.5748], ["Si", 0.9324, 0.716, 0.0029], ["N", 0.8271, 0.7253, 0.6407], ["Al", 0.5909, 0.4716, 0.7438], ["N", 0.6077, 0.9506, 0.9288], ["N", 0.3177, 0.9834, 0.0278], ["O", 0.077, 0.0358, 0.0354], ["O", 0.2472, 0.224, 0.4056], ["Si", 0.958, 0.0615, 0.3775], ["N", 0.8631, 0.2715, 0.6289], ["N", 0.0559, 0.1511, 0.338], ["Si", 0.5214, 0.8735, 0.4578], ["N", 0.0104, 0.9144, 0.7209], ["O", 0.843, 0.1251, 0.417], ["O", 0.5152, 0.9738, 0.1423], ["Si", 0.9895, 0.4294, 0.8428], ["O", 0.374, 0.357, 0.8978], ["N", 0.6547, 0.1712, 0.6075], ["N", 0.4024, 0.7793, 0.0192], ["O", 0.3505, 0.4157, 0.2743], ["O", 0.4712, 0.5106, 0.4403], ["Al", 0.1808, 0.5419, 0.9625], ["Si", 0.976, 0.4837, 0.4864], ["O", 0.3278, 0.886, 0.2587], ["O", 0.7185, 0.4529, 0.0562], ["Si", 0.2729, 0.8472, 0.0046], ["Al", 0.5941, 0.3138, 0.573], ["Al", 0.1033, 0.2871, 0.3821], ["N", 0.0719, 0.3722, 0.5192], ["Al", 0.4087, 0.6567, 0.1235], ["Al", 0.6635, 0.7174, 0.6437], ["Si", 0.8224, 0.4127, 0.6593], ["O", 0.0339, 0.32, 0.7792], ["O", 0.933, 0.9766, 0.2546], ["O", 0.5997, 0.8035, 0.5434], ["O", 0.9348, 0.4554, 0.1469], ["O", 0.3655, 0.6548, 0.2654], ["O", 0.5245, 0.5199, 0.8554], ["Al", 0.3719, 0.0062, 0.1849], ["O", 0.2263, 0.1898, 0.9669], ["O", 0.3034, 0.5661, 0.8674], ["Al", 0.5329, 0.0769, 0.6135], ["Al", 0.8541, 0.6852, 0.477], ["O", 0.6274, 0.0929, 0.2998], ["O", 0.5825, 0.646, 0.1742], ["O", 0.5426, 0.9627, 0.7059], ["Al", 0.2042, 0.1067, 0.3231], ["Al", 0.6014, 0.5055, 0.1232], ["N", 0.5612, 0.39, 0.2186], ["Al", 0.9556, 0.976, 0.0822], ["Al", 0.8791, 0.8542, 0.7509], ["N", 0.7378, 0.8485, 0.2353], ["O", 0.9294, 0.7724, 0.3558], ["O", 0.2353, 0.0962, 0.1801], ["O", 0.7263, 0.149, 0.8554], ["Si", 0.0211, 0.4877, 0.2446], ["O", 0.196, 0.4034, 0.0162], ["Si", 0.1476, 0.8518, 0.752], ["O", 0.1813, 0.8116, 0.1059], ["Al", 0.0191, 0.263, 0.6465], ["Al", 0.0687, 0.7004, 0.3726], ["N", 0.4853, 0.2497, 0.4409], ["Si", 0.8479, 0.4791, 0.0418], ["Si", 0.2051, 0.4378, 0.5502], ["O", 0.4041, 0.0904, 0.3057], ["O", 0.2316, 0.9916, 0.4209], ["Al", 0.7427, 0.2199, 0.7291], ["O", 0.3039, 0.3408, 0.5657], ["Al", 0.6276, 0.9555, 0.2416], ["Al", 0.5424, 0.3785, 0.3649], ["O", 0.0078, 0.6204, 0.4871], ["Al", 0.6546, 0.7236, 0.2802], ["N", 0.8482, 0.4929, 0.5429], ["Al", 0.7723, 0.2186, 0.5002], ["O", 0.1983, 0.8569, 0.8837], ["O", 0.2309, 0.5237, 0.4462], ["N", 0.3813, 0.116, 0.5858], ["O", 0.1843, 0.4958, 0.666], ["Si", 0.2049, 0.0775, 0.0438], ["O", 0.8444, 0.617, 0.0268], ["O", 0.5531, 0.843, 0.331], ["Si", 0.4133, 0.4873, 0.9207], ["O", 0.0705, 0.1316, 0.6183], ["O", 0.9988, 0.9743, 0.4859], ["O", 0.6304, 0.7632, 0.7771], ["N", 0.1977, 0.9372, 0.6465], ["Si", 0.621, 0.8956, 0.7985], ["N", 0.9339, 0.82, 0.1041], ["O", 0.5426, 0.0115, 0.4732], ["N", 0.0794, 0.6209, 0.2427], ["Al", 0.3026, 0.9912, 0.5615], ["O", 0.2498, 0.6098, 0.0805], ["O", 0.5977, 0.5839, 0.6309], ["Al", 0.4813, 0.9131, 0.0121], ["O", 0.1103, 0.389, 0.2767], ["O", 0.0775, 0.526, 0.8593], ["O", 0.9079, 0.4011, 0.9478], ["N", 0.4454, 0.5051, 0.0621], ["Si", 0.427, 0.393, 0.1654], ["O", 0.1852, 0.7765, 0.402], ["Si", 0.8771, 0.8434, 0.2377], ["Si", 0.3515, 0.2306, 0.5017], ["N", 0.8895, 0.503, 0.7536], ["O", 0.3839, 0.8634, 0.4834], ["N", 0.6984, 0.3732, 0.7147], ["N", 0.7325, 0.6369, 0.3897]]}, "run_times": ["r²SCAN and HSE06 on the channel's crystal in our DFT code (8 atoms): 49 s on 16 vCPUs (AMD EPYC).", "melt, quench and vibrations of the glass with PET-MAD, 6 runs (126 atoms): 1,967 to 2,327 s each on 4 vCPUs (Intel Xeon).", "r²SCAN relaxation of the glass in our DFT code, 6 runs (126 atoms): 115 to 253 s each on 16 vCPUs (AMD EPYC, Intel Xeon).", "levels of the glass in our DFT code, once with HSE06 and twice with dielectric-dependent PBE0, 6 runs (126 atoms): 173 to 290 s each on 16 vCPUs (AMD EPYC, Intel Xeon).", "melt and quench of the insulator on the channel with PET-MAD, 10 runs (250 atoms): 759 to 1,618 s each on 16 vCPUs (AMD EPYC, Intel Xeon).", "r²SCAN relaxation of the stack in our DFT code, 10 runs (250 atoms): 157 to 371 s each on 16 vCPUs (AMD EPYC, Intel Xeon)."]}